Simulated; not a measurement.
{"fragment": "dmap", "formula": "C5H12NO", "abbreviations": {"dmap": "1-dimethylamino-2-propoxide, C5H12NO"}, "face": "NiSi₂(111)", "about": "Part of a network of reactions for the thermal atomic layer deposition of NiSi2 on itself. The slab was cut from the crystal at rev-vdW-DF2's lattice (a = 5.437 Å), and is 10.9 Å thick, with its lowest 50% of atoms held and Si outermost. In rev-vdW-DF2 it had the lowest surface energy of 18 endings of 9 low-index faces that aren't polar, each in its smallest cell, at chemical potentials midway between those of the film's equilibria with its two neighbouring solids. In rev-vdW-DF2's tests of this slab with Cl, CO and an adatom, a finer k-mesh than the energies' moved an energy of adsorption by up to 0.02 eV (2.5%), a wider cell (where the site was the same) by 0.009 eV (1.1%), and more held layers by 0.01 eV (1.2%), where the percentages are of those energies' mean size.", "method": "Plane-wave PAW DFT. rev-vdW-DF2 made the structures and vibrations, from starts that learned potentials proposed, and r²SCAN+rVV10, optB88-vdW and RPBE are single points on those structures. optB88-vdW is close kin to rev-vdW-DF2, so their agreement shows little, and RPBE has no dispersion, so it binds large fragments too weakly. A star marks what is adsorbed. Each fragment is alone in its cell on a clean face, where a film that grows is crowded and rough. Energies are electronic, with no zero-point energy unless they say so. The slab is Ni36Si72, with its lowest 54 atoms held, in a cell of 1.15 nm² by 27.5 Å, with a dipole correction. Its k-mesh is 2×2 shifted for structures and 3×3 shifted for energies, which are extrapolated from a Gaussian smearing of 0.2 eV. Each energy had a search for lower electronic states. rev-vdW-DF2's also tested for a magnet, and the other methods have spin only where it found one. Free molecules and solids were relaxed in rev-vdW-DF2 too, in cells and meshes of their own, and each method has one cutoff for them and the slab. Atoms count as bonded within 1.22 times the sum of their covalent radii plus 0.1 Å, and hollows of different stacking aren't told apart. Wavenumbers are with the slab held still, so by the reduced mass the stretch of a bond to one of its atoms is too low, by up to about half where that atom is much the lighter.", "search": "The learned potential PET-MAD relaxed 112 starts, which were made by docking it at random sites. It then tried 96 changes to the lowest. Another learned potential relaxed 144 more starts. DFT relaxed 3 of the proposed structures.", "known_errors": ["Against 9 binding energies of H, O and small molecules on Ru, Rh and Ir, derived from measurements, the mean absolute error was 0.33 eV (29% of the mean size) in rev-vdW-DF2, 0.49 (43%) in r²SCAN+rVV10, 0.33 (29%) in optB88-vdW and 0.29 (25%) in RPBE. In rev-vdW-DF2, all of them were too strong. RPBE's error is mostly that of NH₃ and two alkanes, which it binds too weakly or not at all. In rev-vdW-DF2, 7 differences between them of over 0.2 eV (0.61 on average) were 25% off, and 100% had the right sign. So rev-vdW-DF2 missed our pass mark (0.2 eV and 25%, with differences under 50% off and 85% right in sign). Trends between faces are barely tested. No measured case had a halogen, a precursor or a large ligand, or was on Mo or a compound.", "A random 75 early fragments were searched again, about three times as hard and from another seed. In rev-vdW-DF2 that found a state over 0.1 eV lower (3% of a mean formation energy) in 6 of them, by at most 0.8 eV. The larger ones among them had had about 50 to 65 starts on PET-MAD, where later ones have 112."], "first_starts_that_became_something_else_on_PET-MAD": {"CH3N(CH3)CH2C(CH3)O* + H*": 3, "CH3N(CH2)CH3* + CH3CHO*": 2, "CH3N(CH2)CH2CH(CH3)O* + H*": 1}, "formation_energy_eV": {"reaction": "5 CH4(g) + H2O(g) + NH3(g) → dmap* + 6.5 H2(g)", "rev-vdW-DF2": 2.63, "r²SCAN+rVV10": 2.97, "optB88-vdW": 2.47, "RPBE": 5.08, "range": "2.61 eV, 79% of their mean size (0.50 eV without RPBE)", "signs": "agree"}, "in_rev-vdW-DF2": {"bonded": "O to 1 Si; N to 1 Si", "bonds_to_the_slab_Å": {"O7–Si(s)": [1.68], "N11–Si(s)": [2.17]}, "own_bonds_Å": {"C1–C5": 1.52, "C5–O7": 1.44, "C5–C8": 1.54, "C8–N11": 1.5, "N11–C12": 1.48, "N11–C16": 1.48}, "bader_charge_e": -0.79, "bader_charges_e": {"C1": 0.03, "C5": 0.48, "O7": -1.32, "C8": 0.27, "N11": -1.06, "C12": 0.28, "C16": 0.28}, "work_function_eV": {"clean": 4.74, "with_it": 3.58}, "largest_move_of_a_slab_atom_Å": 0.1, "poses_and_their_eV_above_it_on_the_structures_mesh": [["O to 1 Si; N to 1 Si", 0.0], ["O to 1 Si; N to 1 Si", 0.16]], "structure_Å": "C1 0.00 0.00 3.53; H2 1.02 -0.24 3.19; H3 0.02 0.97 4.06; H4 -0.33 -0.78 4.24; C5 -0.94 0.05 2.34; H6 -0.56 0.81 1.63; O7 -0.92 -1.24 1.72; C8 -2.39 0.41 2.72; H9 -2.53 0.39 3.82; H10 -3.06 -0.33 2.27; N11 -2.86 1.75 2.25; C12 -2.06 2.86 2.82; H13 -1.02 2.78 2.48; H14 -2.46 3.82 2.46; H15 -2.11 2.82 3.92; C16 -4.27 1.90 2.68; H17 -4.88 1.11 2.23; H18 -4.33 1.83 3.78; H19 -4.66 2.88 2.36; Si(s) -0.93 -1.37 0.04; Si(s) -2.84 1.92 0.08"}, "run_times": ["a search for a fragment's poses with the learned potential PET-MAD (127 atoms): 1,721 s on 16 vCPUs (Intel Xeon).", "relaxations with a learned potential, and not DFT (127 atoms): 20 s on one shared H100.", "rev-vdW-DF2 relaxation of a slab, 4 runs (108 to 127 atoms): 33 to 170 s each on 16 vCPUs (AMD EPYC, Intel Xeon).", "rev-vdW-DF2 single point on a slab, with a search for lower electronic states, 3 runs (108 to 127 atoms): 26 to 305 s each on 16 vCPUs (AMD EPYC).", "r²SCAN+rVV10 single point on a slab, with a search for lower electronic states, 2 runs (108 to 127 atoms): 128 to 583 s each on 16 vCPUs (AMD EPYC, Intel Xeon).", "optB88-vdW single point on a slab, with a search for lower electronic states, 2 runs (108 to 127 atoms): 47 to 199 s each on 16 vCPUs (AMD EPYC, Intel Xeon).", "RPBE single point on a slab, with a search for lower electronic states, 2 runs (108 to 127 atoms): 45 s each on 16 vCPUs (AMD EPYC).", "rev-vdW-DF2 force constants of an adsorbate by finite differences in the DFT code, 4 runs (127 atoms): 440 to 838 s each on 16 vCPUs (AMD EPYC, Intel Xeon)."]}